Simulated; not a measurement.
{"formula": "Rb3Y(IO3)6", "space_group": "P-1", "property": "relaxed structure and formation energy", "method": {"name": "r²SCAN", "program": "our DFT code", "known_error": "On oxides and halides in our tests, it missed measured formation enthalpies by 0.07 eV per atom and volumes by 1% on average. Its competing phases and elements may have used any of our builds. Put on one zero, their energies agreed within 0.13 meV per atom in nine of ten, but about one magnetic run in fifty ended in another state."}, "notes": ["A learned potential took the relaxation's first steps, and DFT finished it. No distortion of lower symmetry was looked for, except any that an order of spins or orbitals brings, so the crystal may be unstable against one.", "The values with spin–orbit coupling rest on a further run, with no atom moved. All the others leave it out. In our tests on six compounds, our DFT code and VASP differed by 0.01 eV per atom on average in the coupling's effect on the formation energy.", "The hull is built from a list of measured and predicted phases of these elements, in the same method. Most of those were relaxed by a learned potential and then loosely by DFT, which in a few left the potential's cell as it was.", "In our tests the cohesive energies of 22 transition metals missed by 0.4 eV per atom on average, and a compound carries its elements' errors in proportion.", "A label such as Rb1 counts that element's sites, in the structure's order.", "The formation energy is relative to bcc Rb, hcp Y (ferromagnetic in r²SCAN, unlike the real metal; the moments lower that metal by about 40 meV per Y atom), solid I₂ and O₂ molecules.", "Our list of phases has no other structure of this formula, so none was compared.", "The gap in r²SCAN is typically 20 to 30% too narrow, by our tests."], "structure": {"cell": {"a": 7.144, "b": 7.155, "c": 10.881, "alpha": 72.15, "beta": 87.57, "gamma": 72.21}, "sites": [["Rb", "1a", 0, 0, 0], ["Rb", "2i", 0.0214, 0.1668, 0.6035], ["Y", "1e", 0.5, 0.5, 0], ["I", "2i", 0.0287, 0.5651, 0.8068], ["I", "2i", 0.4521, 0.4048, 0.3704], ["I", "2i", 0.4796, 0.9577, 0.1916], ["O", "2i", 0.1394, 0.299, 0.8117], ["O", "2i", 0.1464, 0.6968, 0.6728], ["O", "2i", 0.1756, 0.5744, 0.9396], ["O", "2i", 0.2039, 0.403, 0.405], ["O", "2i", 0.214, 0.065, 0.1857], ["O", "2i", 0.4073, 0.5119, 0.194], ["O", "2i", 0.4353, 0.656, 0.3885], ["O", "2i", 0.4475, 0.9678, 0.6785], ["O", "2i", 0.4591, 0.8429, 0.9444]], "relaxed_in": "r²SCAN", "before_relaxation": {"source": "a guess, made by putting other elements into another crystal's structure, and relaxing or resizing it with learned potentials", "space_group": "P-1", "cell": {"a": 7.123, "b": 7.137, "c": 10.854, "alpha": 72.56, "beta": 87.71, "gamma": 72.26}, "sites": [["Rb", "1a", 0, 0, 0], ["Rb", "2i", 0.0265, 0.1643, 0.6031], ["Y", "1e", 0.5, 0.5, 0], ["I", "2i", 0.0276, 0.5654, 0.8049], ["I", "2i", 0.4534, 0.4077, 0.3711], ["I", "2i", 0.476, 0.9585, 0.1952], ["O", "2i", 0.1421, 0.2967, 0.8106], ["O", "2i", 0.147, 0.6978, 0.6701], ["O", "2i", 0.1736, 0.5786, 0.9393], ["O", "2i", 0.2016, 0.4085, 0.4062], ["O", "2i", 0.2072, 0.0631, 0.1904], ["O", "2i", 0.406, 0.5194, 0.1934], ["O", "2i", 0.4399, 0.6611, 0.3914], ["O", "2i", 0.4517, 0.9624, 0.6741], ["O", "2i", 0.4651, 0.8408, 0.9427]]}}, "values": {"formation_energy_eV_per_atom": -1.036, "energy_above_hull_meV_per_atom": 0, "cohesive_energy_eV_per_atom": 3.36, "band_gap_eV": 3.87, "gap_is_direct": false, "least_direct_gap_eV": 3.9, "density_g_per_cm3": 4.6, "volume_Å3_per_atom": 17.97, "magnetic_order": "none", "formation_energy_with_spin_orbit_eV_per_atom": -1.022, "band_gap_with_spin_orbit_eV": 3.79, "least_direct_gap_with_spin_orbit_eV": 3.82, "dimensions_of_bonding": 3, "is_polar": false, "nearest_neighbours_Å": {"I–O": 1.8, "Y–O": 2.2, "Rb–O": 2.81}, "neighbours": {"Rb1 and Rb2": "8 O at 2.81 to 3.22 Å [more O from 3.86 Å]", "Y": "6 O (2 at 2.20, 2 at 2.27 and 2 at 2.29 Å) [YO₆ octahedron]", "I1, I2 and I3": "3 O at 1.80 to 1.86 Å [IO₃ trigonal pyramid]", "O1, O2, O4 and O5": "1 I at 1.80 to 1.81 Å and 2 Rb at 2.81 to 3.14 Å", "O3 and O9": "1 I at 1.85 to 1.86 Å, 1 Y at 2.27 to 2.29 Å and 1 Rb at 3.18 to 3.22 Å", "O6": "1 I at 1.84 Å and 1 Y at 2.20 Å", "O7 and O8": "1 I at 1.80 to 1.83 Å and 1 Rb at 2.97 to 3.13 Å"}, "shortest_distances_of_other_pairs_Å": {"Rb–Rb": 3.83}, "lowest_mixture_of_other_formulas": [{"formula": "RbIO3", "space_group": "R3m", "share_of_atoms": 0.536, "formation_energy_eV_per_atom": -1.006, "structure_is_from": "the Materials Project"}, {"formula": "Y(IO3)3", "space_group": "P2_1/c", "share_of_atoms": 0.464, "formation_energy_eV_per_atom": -1.058, "structure_is_from": "the Materials Project"}], "energy_above_that_mixture_meV_per_atom": -6}, "notes_on_the_results": {"notes": ["Through its 6 O, Y shares corners with 6 I. Through its 3 O, each I shares a corner with 1 Y. That count leaves out Rb.", "The relaxed crystal is itself among the listed phases, one built by analogy with a form of Rb₃InI₆O₁₈.", "No moments survive from a start with parallel spins.", "The band gap is indirect, from Γ to the zone-boundary point k = (0.5, 0.5, 0.5). The least direct gap lies at a point near k = (0.47, 0.46, 0.63). Here k is in the reciprocal axes of the conventional cell."]}, "run_times": {"relaxation_and_ground_state": ["The learned potential PET-MAD, first guess at the structure, which DFT may not use (28 atoms): 12 s on 4 vCPUs (AMD EPYC).", "Our DFT code, r²SCAN single point, 2 runs (28 atoms): 24 s (24 k-points, spin-polarised) and 24 s (90 k-points) on 16 vCPUs (Intel Xeon).", "Our DFT code, r²SCAN single point (28 atoms, 18 k-points): 23 s on 4 vCPUs (Intel Xeon).", "Our DFT code, r²SCAN relaxation (28 atoms, 24 k-points, 7 steps): 19 s on 16 vCPUs (Intel Xeon).", "Our DFT code, r²SCAN single point with band energies, 3 runs (28 atoms, 24 k-points): from 18 s (bands at 30 k-points) to 43 s (bands at 90 k-points) on 16 vCPUs (Intel Xeon), summing to 98 s.", "Our DFT code, r²SCAN+SOC single point with band energies (28 atoms, 18 k-points, bands at 12 k-points): 45 s on 16 vCPUs (Intel Xeon).", "Together these used 58 vCPU-minutes."]}}